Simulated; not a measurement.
{"formula": "MgCd3O4", "space_group": "P-43m", "property": "surface energy and band edges", "of": {"face": "(2 1 0)", "terminations": ["half a plane of Cd, with O at 0.59 Å, Mg (out of MgCd) at 1.10 Å and O at 1.61 Å beneath it as cut", "Cd (out of MgCd), with O at 0.68 Å, half a plane of Cd at 1.10 Å and O at 1.53 Å beneath it as cut"]}, "method": {"name": "r²SCAN on a slab, with HSE06 for the band edges that are marked so", "program": "dft", "known_error": "In our tests on ten faces, ionisation energies were on average 0.4 eV off in HSE06 and 0.8 in r²SCAN, and up to 1.1 and 1.7 too low (MgO), and seven faces' affinities 0.3 and 0.4 eV off on average, and up to 0.9 and 1.2; the surface energy is untested."}, "notes": ["The band edges are the crystal's own, and leave out the face's states in the gap, which either side may hold.", "The cut isn't flat, but goes round some atoms.", "The cut breaks 12.8 Cd–O (2.20 Å) and 1.8 Mg–O (1.98 Å) bonds per nm², for the two new faces together.", "The slab's two sides differ, so its energy and stress are their means, and any pair of numbers is in the order of the terminations.", "The slab is bare and stoichiometric. A learned potential (PET-OMat) chose its cut and starting positions, from which r²SCAN relaxed it, with its middle held. A reconstruction may have been missed.", "The remaining notes are on the crystal's structure and ground state.", "The gap of an oxide of Zn, Cd, In or tetravalent Sn in r²SCAN is often half the real one."], "caution": "The crystal's structure or ground state is in some doubt; see the notes after the results.", "values": {"mean_surface_energy_J_per_m2": 1.34, "ionisation_energy_eV": [5.45, 5.47], "electron_affinity_eV": [4.59, 4.62], "ionisation_energy_hse06_eV": [6.05, 6.04], "electron_affinity_hse06_eV": [4.22, 4.21], "filled_surface_states_above_valence_top_eV": 0.22, "mean_tensile_surface_stress_averaged_over_directions_N_per_m": -0.5, "outer_atoms_move_out_from_slab_middle_A": [{"Cd": -0.68}, {"Cd": -0.61}]}, "structure": {"cell": {"a": 4.938}, "sites": [["Mg", "1a", 0, 0, 0], ["Cd", "3c", 0, 0.5, 0.5], ["O", "4e", 0.2315, 0.2315, 0.2315]], "relaxed_in": "r²SCAN", "starting_structure": "a calculated one from the Alexandria database", "slab": {"atoms": 64, "thickness_A": 17.7, "surface_cell": {"a": 4.94, "b": 11.04, "gamma": 90.0}}}, "ground_state": {"method": "r²SCAN", "program": "dft", "energy_above_hull_meV_per_atom": 110, "magnetic_order": "none"}, "notes_on_the_results": {"notes": ["Another cut of this face gives 1.35 J/m².", "The remaining notes are on the crystal's structure and ground state.", "Another structure of this formula, one built by analogy with a form of CaCd₃O₄, in space group Cmmm, lies 49 meV per atom below the crystal."]}, "run_times": {"this_property": ["The learned potential PET-OMat, first guess at the structure, which DFT may not use (8 atoms): 8 s on 4 vCPUs (Intel Xeon).", "The learned potential PET-OMat, screening and relaxations of candidate slabs, 4 runs (at most 128 atoms): from 55 s to 5.2 min (both of those: 1 face) on 16 vCPUs (AMD EPYC), summing to 13 min.", "r²SCAN single point, 13 runs: from 18 s (40 atoms, 8 k-points, cell with vacuum) to 1.9 min (72 atoms, 56 k-points, cell with vacuum) on 16 vCPUs (AMD EPYC), summing to 11 min.", "r²SCAN single point, 6 runs: from 9 s (8 atoms, 252 k-points) to 2.3 min (8 atoms, 1,848 k-points) on 4 vCPUs (AMD EPYC), summing to 4.0 min.", "r²SCAN single point, 2 runs (8 atoms): 9 s (300 k-points) and 24 s (340 k-points) on 4 vCPUs (Intel Xeon 6975P-C).", "r²SCAN single point (24 atoms, 30 k-points, cell with vacuum): 12 s on 16 vCPUs (AMD EPYC).", "r²SCAN relaxation in a fixed cell (24 atoms, 20 k-points, cell with vacuum, 4 steps): 4.1 min on 4 vCPUs (AMD EPYC 7571).", "r²SCAN relaxation in a fixed cell, 7 runs (cell with vacuum): from 13 s (24 atoms, 25 k-points, 4 steps) to 2.1 min (128 atoms, 6 k-points, 5 steps) on 16 vCPUs (AMD EPYC), summing to 5.7 min.", "r²SCAN single point with band energies, 4 runs (cell with vacuum): from 33 s (40 atoms, 36 k-points, bands at 20 k-points) to 3.8 min (128 atoms, 9 k-points, bands at 12 k-points) on 16 vCPUs (AMD EPYC), summing to 7.1 min.", "r²SCAN single point with band energies, 2 runs (8 atoms, bands at 1 k-point): 6 s (128 k-points) and 6 s (256 k-points) on 4 vCPUs (AMD EPYC).", "HSE06 single point (8 atoms, 128 k-points): 13 s on 16 vCPUs (AMD EPYC).", "HSE06 single point with band energies (8 atoms, 128 k-points, bands at 1 k-point): 17 s on 16 vCPUs (AMD EPYC).", "HSE06 single point, 4 runs (cell with vacuum): from 48 s (24 atoms, 12 k-points) to 3.7 min (80 atoms, 4 k-points) on 16 vCPUs (AMD EPYC), summing to 7.7 min.", "Together these used 13 vCPU-hours.", "These runs were for 5 cuts of its faces together."]}}